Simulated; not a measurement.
{"formula": "ScPd2Si", "space_group": "Cmcm", "property": "electric field gradients and quadrupole couplings", "method": {"name": "r²SCAN", "program": "our DFT code", "known_error": "In our tests on 74 crystals, 83 quadrupole couplings of various elements lay typically 10% from the measured ones, and within 25% four times in five, though small ones can be far off."}, "notes": ["The gradients are for atoms at rest. Vzz is the tensor's principal value of largest size. A coupling is the size of eQVzz/h, for the isotope's tabulated quadrupole moment Q (Stone, IAEA, INDC(NDS)-0833, 2021).", "The gradient at Pd is what is left of large parts that cancel. In our repeats of gradients over 0.3 × 10²¹ V/m² that passed our other checks, our DFT code's and VASP's sizes differed by over a quarter at 3 of 36 sites of Pd and 12 of 55 of Pt."], "caution": "Some of these results are doubtful; see the notes after them.", "structure": {"cell": {"a": 3.653, "b": 9.874, "c": 7.049}, "sites": [["Sc", "4c", 0, 0.0483, 0.25], ["Pd", "8f", 0, 0.3592, 0.0522], ["Si", "4c", 0, 0.7664, 0.25]], "relaxed_in": "r²SCAN", "starting_structure": "a calculated one from the Open Quantum Materials Database"}, "values": {"sites": {"Sc": {"Vzz_1e21_V_per_m2": -1.29, "asymmetry": 0.4, "Vzz_axis": "along a", "isotope": "45Sc", "quadrupole_coupling_size_MHz": 6.84, "highest_NQR_line_MHz": 1.44}, "Pd": {"Vzz_1e21_V_per_m2": 5.99, "asymmetry": 0.4, "isotope": "105Pd", "quadrupole_coupling_size_MHz": 95.6, "highest_NQR_line_MHz": 27.9}, "Si": {"Vzz_1e21_V_per_m2": -1.06, "asymmetry": 0.96}}}, "ground_state": {"method": "r²SCAN", "program": "our DFT code", "energy_above_hull_meV_per_atom": 12, "magnetic_order": "none"}, "notes_on_the_results": {"notes": ["At Pd and Si, a coarser mesh of k-points may change the gradient by up to a quarter, or by 0.04 × 10²¹ V/m² where it is small.", "Where the asymmetry is near 1, Vzz's sign and axis say little.", "The remaining notes are on the crystal's structure and ground state.", "The crystal lies 12 meV per atom above another structure of this formula, one built by analogy with a form of LuPd₂Si, in space group Pnma."]}, "run_times": {"this_property": ["Our DFT code, r²SCAN single point with electric field gradients, 2 runs (8 atoms): 8 s (1,470 k-points) and 38 s (3,240 k-points) on 16 vCPUs."]}}